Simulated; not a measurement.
{"formula": "CdGeAs2", "space_group": "I-42d", "property": "Raman spectrum", "method": {"name": "harmonic modes at Γ, from force constants by displacements in r²SCAN+rVV10, and Born charges and Raman tensors by perturbation theory in r²SCAN, with Placzek's formula for a powder's areas at 532 nm and 300 K, off resonance", "program": "The DFT code, with our own scripts for the modes, their symmetries and their areas", "known_error": "In our tests on 40 insulators, half of 110 measured Raman lines were met within 1.4%, and nine in ten within 7%."}, "notes": ["Strongest means of largest area. Widths aren't calculated, and a narrow line may stand taller.", "Stability away from Γ wasn't calculated."], "caution": "Some of these results are doubtful; see the notes after them.", "values": {"lines_allowed_by_symmetry": 13, "strongest_line_cm-1": null, "strongest_line_percent_of_area": null, "strongest_line_efficiency_1e-9_per_cm_per_sr": null, "total_efficiency_1e-9_per_cm_per_sr": null, "lines": [{"frequency_cm-1": 44, "symmetry": "E", "area_percent_of_strongest": null, "kinetic_energy_and_motion": "Cd 61%, As 33%"}, {"frequency_cm-1": 70, "symmetry": "B2", "area_percent_of_strongest": null, "kinetic_energy_and_motion": "Cd 44%, Ge 30%, As 26%"}, {"frequency_cm-1": 72, "symmetry": "B1", "area_percent_of_strongest": null, "kinetic_energy_and_motion": "Cd 74%, As 17%"}, {"frequency_cm-1": 93, "symmetry": "E", "area_percent_of_strongest": null, "kinetic_energy_and_motion": "As 40%, Ge 38%, Cd 23%"}, {"frequency_cm-1": 191, "symmetry": "A1", "area_percent_of_strongest": null, "kinetic_energy_and_motion": "As 100%"}, {"frequency_cm-1": 193, "symmetry": "B1", "area_percent_of_strongest": null, "kinetic_energy_and_motion": "Ge 39%, As 35%, Cd 26%"}, {"frequency_cm-1": 198, "symmetry": "E", "area_percent_of_strongest": null, "kinetic_energy_and_motion": "As 68%, Cd 32%"}, {"frequency_cm-1": 202, "symmetry": "B2", "area_percent_of_strongest": null, "kinetic_energy_and_motion": "As 73%, Cd 23%"}, {"frequency_cm-1": 266, "symmetry": "B2", "area_percent_of_strongest": null, "kinetic_energy_and_motion": "As 56%, Ge 44%; stretches Ge–As"}, {"frequency_cm-1": 267, "symmetry": "E", "area_percent_of_strongest": null, "kinetic_energy_and_motion": "Ge 53%, As 46%; stretches Ge–As"}], "other_lines_cm-1": [157, 253, 254], "optical_modes_by_where_symmetry_allows_them": {"Raman": "A1 + 3B1", "Raman and infrared": "3B2 + 6E", "neither Raman nor infrared": "2A2"}, "mean_electronic_permittivity": null}, "structure": {"cell": {"a": 5.956, "c": 11.243}, "sites": [["Cd", "4a", 0, 0, 0], ["Ge", "4b", 0, 0, 0.5], ["As", "8d", 0.2784, 0.25, 0.125]], "relaxed_in": "r²SCAN+rVV10", "starting_structure": "a calculated one from the Materials Project"}, "measured": ["The measured highest Raman-active phonon that isn't an LO mode is 274 cm⁻¹, at room temperature, by Raman scattering, on a slice of an ingot (Romcevic et al., Physica B: Condensed Matter, 2024).", "A measured frequency includes anharmonicity, which a harmonic one leaves out, and a mode that the measurement doesn't see can lie higher."], "ground_state": {"method": "r²SCAN+rVV10", "program": "dft", "energy_above_hull_meV_per_atom": 0, "magnetic_order": "none"}, "notes_on_the_results": {"notes": ["Of the 13 lines, 10 are described in full.", "In r²SCAN+rVV10 the crystal has almost no gap, so any laser would be in resonance.", "In r²SCAN+rVV10 the least direct gap is only 0.16 eV, which is too small for us to rely on the response to a field.", "The response to a field didn't converge with the k-points.", "The DFT code puts the error of ε∞ at 23.", "In r²SCAN+rVV10 the least direct gap is only 0.16 eV, which is too small for us to rely on a response of third order.", "The program's own bound on the numerical error of the Raman tensors, in r²SCAN, stayed over a quarter of their largest entry on the meshes that were tried. That happens where the bands are light and the gap is narrow, and here the gap on the k-mesh is about 0.2 eV. So the lines' areas, the permittivity and any longitudinal frequency are unsettled, and nothing that rests on them counts as a value.", "Its lines under 50 cm⁻¹ aren't counted among the strongest, in the shares or in the efficiencies. They lie close to the laser's own line, and their areas go nearly as the inverse square of an unsure frequency. As calculated, and in percent of the strongest line above 50 cm⁻¹, the area is 10 at 44 cm⁻¹.", "By the unsettled areas, the line of largest area above 50 cm⁻¹, at 191 cm⁻¹ and of symmetry A1, has an efficiency of 6978 × 10⁻⁹ per cm and steradian, and 27% of the area of all the transverse lines above 50 cm⁻¹. Together, they have 25868 in the same unit.", "The Raman tensors hadn't settled with the k-points and the real-space grids. The DFT code bounds their error by 435% of the largest entry, and a strength goes as their square.", "With a least direct gap of only 0.16 eV in r²SCAN+rVV10, the Raman strengths are rough, and in our test a gap of 1.2 eV gave ZnO the wrong strongest line. They grow fast as a gap narrows, so any error in the gap shows in them, and a laser of 2.33 eV that is near the real gap, or above it, gives other strengths, by resonance.", "Polar modes are given at their transverse frequencies, with only the Raman area that is scattered near those. Their longitudinal and oblique waves scatter at other frequencies, up to 277 cm⁻¹, and are left out of the lines, the total and the shares.", "The remaining notes are on the crystal's structure and ground state.", "In r²SCAN+rVV10, a gap as narrow as this crystal's is often half the real one, or less."]}, "run_times": {"this_property": ["r²SCAN+rVV10 finite-difference Γ-point phonons with their ground state, 2 runs (8 atoms): 2.0 min (200 k-points) and 4.3 min (800 k-points) on 16 vCPUs (AMD EPYC).", "r²SCAN DFPT permittivity and Born charges with their ground state (8 atoms, 200 k-points, 800-point k-mesh for the field's response in a reduced basis): 3.2 min on 16 vCPUs (AMD EPYC).", "r²SCAN DFPT permittivity and Born charges with their ground state (8 atoms, 800 k-points, 1,920-point k-mesh for the field's response in a reduced basis): 15 min on 32 vCPUs (Intel Xeon).", "r²SCAN DFPT Raman tensors and χ⁽²⁾ with their ground state, 2 runs (8 atoms): 16 min (4×4×4 k-mesh, 6×6×6 k-mesh for the field's response in a reduced basis) and 49 min (5×5×5 k-mesh, 640-point k-mesh for the field's response in a reduced basis) on 16 vCPUs (AMD EPYC).", "Together these used 27 vCPU-hours."]}}